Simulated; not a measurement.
{"formula": "NaAmTiO4", "space_group": "P2_1/m", "property": "magnetic ground state among collinear orders", "method": {"name": "r²SCAN", "program": "dft", "known_error": "On compounds of Ce, Yb and the actinides in our tests, it told rightly whether a magnet has a net moment or is an antiferromagnet in 29 of 41, and gave moments to 30 of 43 that have no magnetic order."}, "notes": ["The moments are spins alone, and a site's is that within a sphere whose radius is about 0.4 of its atom's shortest bond.", "A label such as Am2 counts that element's sites, in the structure's order.", "The values with spin–orbit coupling rest on a further run, with no atom moved and the spins started along c. All the others leave it out.", "The polarisation is averaged over about 0.1 eV.", "Nearly all the compounds of Am from which the hull is built are copies of like elements' compounds, so a missing competing phase is likelier than usual.", "A partly filled 5f shell has several states in r²SCAN, and a calculation can end in one that is up to 0.1 eV per atom above the lowest, with another gap and another ranking of the magnetic orders. An order of the 5f electrons can distort a crystal far more here than it really does: in our tests it strained a cubic one by 3.5%. In our tests against measurement, r²SCAN bound trivalent americium too weakly, by about 0.8 eV for each Am atom, and tetravalent by 0.4. So it can make americium divalent where it really isn't.", "The moments on americium are the spins alone, without the orbital moment. In trivalent americium, the usual kind, the orbital moment cancels the spin, so americium may really have no moment.", "Without a U, r²SCAN can turn an insulating oxide or halide with moments into a metal.", "r²SCAN can give a metal moments that are too large, or that the real one lacks, and can choose the wrong order."], "caution": "Some of these results are doubtful; see the notes after them.", "values": {"magnetic_order": "ferromagnetic", "kind_of_order_is_decided_in_this_method": false, "net_moment_μB_per_formula_unit": 6.0, "magnetisation_T": 0.78, "site_moments_μB": {"Am2": 5.34, "Am1": 5.44, "O5": -0.07, "O2": -0.05}, "spin_polarisation_at_fermi_level_percent": 100, "whole_band_gap_of_the_insulating_spin_eV": 3.18, "with_spin_orbit": {"sizes_of_spin_moments_μB": {"Am": {"from": 5.14, "to": 5.26}}, "net_spin_moment_μB_per_formula_unit": 5.84}, "without_it_on_the_same_k_points": {"sizes_of_spin_moments_μB": {"Am": {"from": 5.34, "to": 5.44}}, "net_spin_moment_μB_per_formula_unit": 6.0}, "list_of_orders_from_another_structure_or_filling": [{"order": "spins opposed in 1/4 of the Am–Am pairs at 3.73 Å, 1/4 at 3.85 Å, half at 5.27 Å and 3/4 at 10.42 Å", "energy_meV_per_magnetic_atom": -4.8}, {"order": "spins opposed in none of the Am–Am pairs at 3.73 Å, all at 3.85 Å, none at 5.27 Å and all at 10.42 Å", "energy_meV_per_magnetic_atom": -2.1}, {"order": "parallel spins", "energy_meV_per_magnetic_atom": 0}, {"order": "spins opposed in none of the Am–Am pairs at 3.73 Å, none at 3.85 Å, none at 5.27 Å and all at 10.42 Å", "energy_meV_per_magnetic_atom": 0.0}, {"order": "spins opposed in half of the Am–Am pairs at 3.73 Å, half at 3.85 Å, all at 5.27 Å and half at 10.42 Å", "energy_meV_per_magnetic_atom": 25}]}, "structure": {"cell": {"a": 7.449, "b": 3.731, "c": 12.915, "beta": 90.06}, "sites": [["Na", "2e", 0.1239, 0.25, 0.0813], ["Na", "2e", 0.627, 0.25, 0.0851], ["Am", "2e", 0.1246, 0.25, 0.3894], ["Am", "2e", 0.6255, 0.25, 0.3964], ["Ti", "2e", 0.1246, 0.25, 0.7708], ["Ti", "2e", 0.6245, 0.25, 0.7718], ["O", "2e", 0.1145, 0.25, 0.9056], ["O", "2e", 0.1407, 0.25, 0.5701], ["O", "2e", 0.3726, 0.25, 0.266], ["O", "2e", 0.3747, 0.25, 0.7433], ["O", "2e", 0.6072, 0.25, 0.5717], ["O", "2e", 0.6348, 0.25, 0.9071], ["O", "2e", 0.8743, 0.25, 0.7262], ["O", "2e", 0.8784, 0.25, 0.2667]], "relaxed_in": "r²SCAN", "starting_structure": "a guess, made by putting other elements into another crystal's structure, with its cell estimated from like compounds, by learned potentials and a fit to DFT's volumes"}, "ground_state": {"method": "r²SCAN", "program": "dft", "energy_above_hull_meV_per_atom": 40}, "notes_on_the_results": {"notes": ["By their coarse meshes of k-points, the list's energies can be several meV off.", "The runs in the list of orders had another structure, spin state or filling of the orbitals than the ground state, so their energies don't measure the coupling of its spins.", "The crystal's relaxation began in space group P4/nmm with 14 atoms in the primitive cell, and didn't keep that symmetry.", "The magnetic order is undecided, since an order that lay near or below parallel spins in rougher runs has no final run on this structure. The values are for the lowest that has one. The pairs that O bridges at over 140° are Am–O–Am at 5.27 Å (159 to 160°).", "This is the lowest state found from ten collinear starts. The list's distances and energies, per Am, are from rougher runs with fewer k-points, on the structure to which parallel spins first relaxed. With the two compared states relaxed and with the full k-points, the best other state lies 22 meV per Am higher. The list leaves out further states, from +17.1 up.", "Parallel spins gain 38 meV per Am by a distortion that changes the crystal's symmetry, to which an opposed order led. Much of that gain may come from another filling of the f orbitals, and not from the atoms' moves.", "Another order, which lay 2.1 meV per Am below parallel spins in the rougher runs, has no final run on this state's structure. So their lead may be smaller.", "It is a half-metal, with its gap in the minority spin. r²SCAN puts the filled 5f levels of americium too high and the empty ones too low, which can close a gap, and then makes its magnetic order and spin polarisation unreliable.", "Spin–orbit coupling takes the ground state's density of states at the Fermi level from 0.14 to 0.21 per eV per atom."]}}